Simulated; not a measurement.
{"formula": "FrBiF6", "space_group": "R-3", "property": "refractive index and optical absorption", "method": {"name": "r²SCAN by independent particles, moved to HSE06's gap, without excitons, local fields, phonons or spin–orbit coupling", "program": "dft", "known_error": "In our tests on 54 crystals with direct gaps over 1.2 eV, it missed the refractive index measured below the gap by 3% on average, while Abbe numbers were about a quarter too high, and absorption near the edge was often only half the measured."}, "notes": ["If p, d or f levels of Bi form a band edge, spin–orbit coupling mixes them, which can brighten a weak or forbidden transition, though not one that parity forbids, and can shrink the spread between polarisations.", "The onsets share the error of HSE06's gap. In our tests on 56 compounds of Tl, Pb or Bi, HSE06 without spin–orbit coupling missed the measured gap by 0.5 eV on average, and was usually too wide.", "Coordinates of k are in the reciprocal axes of the conventional cell.", "The remaining notes are on the crystal's structure and ground state.", "Nearly all the compounds of Fr from which the hull is built are copies of like elements' compounds, so a missing competing phase is likelier than usual.", "The gap of a halide in r²SCAN is typically 25 to 35% too narrow, by our tests.", "With spin–orbit coupling a gap in r²SCAN is usually too narrow, so it needn't be nearer the real one than the gap without."], "caution": "Some of these results are doubtful; see the notes after them.", "values": {"refractive_index_at_long_wavelengths": 1.54, "electronic_permittivity": 2.37, "refractive_index_at_589_nm": 1.56, "birefringence_at_long_wavelengths": 0.007, "birefringence_at_589_nm": 0.006, "abbe_number": 44, "onset_of_direct_absorption_at_1_per_μm_eV": 5.41, "onset_above_band_gap_eV": 0.27, "onset_of_direct_absorption_at_10_per_μm_eV": 5.63, "direct_absorption_at_589_nm_per_μm": 0, "efficiency_of_an_ideal_solar_cell_0.5_μm_thick_by_direct_absorption_percent": 0.0}, "structure": {"cell": {"a": 8.078, "c": 8.345}, "sites": [["Fr", "3a", 0, 0, 0], ["Bi", "3b", 0, 0, 0.5], ["F", "18f", 0.0473, 0.2198, 0.642]], "relaxed_in": "r²SCAN", "starting_structure": "a guess, made by putting other elements into another crystal's structure, with its cell estimated from like compounds, by learned potentials and a fit to DFT's volumes"}, "ground_state": {"method": "r²SCAN", "program": "dft", "energy_above_hull_meV_per_atom": 0, "magnetic_order": "none"}, "notes_on_the_results": {"notes": ["Every transition is moved up by 1.31 eV, which makes the least direct gap 5.40 eV, as in HSE06. The band gap in HSE06 is 5.14 eV, and without phonons nothing is absorbed between the two.", "The transition across r²SCAN's least direct gap, at a point near k = (0.07, 0.02, 0), is weak: its Kane energy 2|p|²/m is 0.11 eV, as a mean over polarisations (0.17 across c and 0.00 along c). The first transition at that point whose mean Kane energy is 1 eV or more lies 0.10 eV higher.", "Some polarisation reaches 1 per μm at 5.40 eV, and at 5.65 eV all of them do, a spread of 0.25 eV. By axis, it is first reached at 5.40 eV across c and 5.65 eV along c.", "Up to 12 eV, the mean ε₂, smoothed by 0.1 eV, has peaks of 2.2 at 6.1 eV, 1.0 at 7.6 eV and 5.0 at 8.5 eV.", "Spin–orbit coupling, which is left out, narrows the least direct gap by 0.76 eV, and may move the onsets by as much."]}, "run_times": {"this_property": ["HSE06 single point with band energies (8 atoms, 54 k-points, bands at 3 k-points): 10 s on 16 vCPUs (AMD EPYC).", "r²SCAN single point with independent-particle optics, 2 runs (8 atoms, 5×5×5 k-mesh): 16 s (1 k-point for the optics, 17 empty bands) and 6.8 min (31 empty bands, k·p interpolation between the k-points) on 4 vCPUs (Intel Xeon).", "Together these used 31 vCPU-minutes."]}}